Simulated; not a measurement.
{"formula": "HfTiBiAs", "space_group": "P-6m2", "property": "plasma frequency and Fermi velocity", "method": {"name": "r²SCAN", "program": "The DFT code and BoltzTraP2 26.3.1", "known_error": "In our tests on 28 metals, its plasma frequencies missed the measured ones by 13% in the median and were mostly too high, most of all in the magnets Fe and FeSn, at 1.7 and 2.6 times the measured."}, "notes": ["BoltzTraP2 interpolated the bands from 1664 irreducible k-points. The sums over the Fermi surface are at 300 K, without spin–orbit coupling. The plasma frequency is Drude's, unscreened. All electrons are taken to have one mean free path λ, which isn't calculated. Correlations that make electrons heavier are left out."], "structure": {"cell": {"a": 3.865, "c": 13.094}, "sites": [["Hf", "2g", 0, 0, 0.3481], ["Ti", "2h", "1/3", "2/3", 0.1435], ["Bi", "1a", 0, 0, 0], ["Bi", "1d", "1/3", "2/3", 0.5], ["As", "2i", "2/3", "1/3", 0.239]], "relaxed_in": "r²SCAN", "starting_structure": "a calculated one from the Open Quantum Materials Database"}, "values": {"plasma_frequency_eV": 2.08, "rms_fermi_velocity_1e5_m_per_s": 3.24, "resistivity_times_mean_free_path_1e-16_ohm_m2": 40.5, "lowest_plasma_frequency_eV": 1.89, "highest_plasma_frequency_eV": 2.17, "resistivity_times_mean_free_path_along_best_axis_1e-16_ohm_m2": 36.3, "resistivity_times_mean_free_path_along_worst_axis_1e-16_ohm_m2": 52.9}, "ground_state": {"method": "r²SCAN", "program": "dft", "energy_above_hull_meV_per_atom": 42, "magnetic_order": "none"}, "notes_on_the_results": {"notes": ["The plasma frequency is 2.17 eV in the ab plane and 1.89 along c, with a root mean square of 2.08. On their own k-mesh, these sums have 0.33 states per eV and atom at the Fermi level.", "The resistivity times λ is 36.3 × 10⁻¹⁶ Ω m² in the ab plane and 52.9 along c, with a harmonic mean of 40.5."]}, "run_times": {"this_property": ["r²SCAN single point with band energies, 2 runs (8 atoms, 300 k-points): 18 s (bands at 57 k-points) and 23 s (bands at 99 k-points) on 4 vCPUs (AMD EPYC).", "r²SCAN single point with band energies, 7 runs (8 atoms, 300 k-points): from 16 s (bands at 244 k-points) to 59 s (bands at 320 k-points) on 16 vCPUs, summing to 4.1 min.", "BoltzTraP2, band interpolation and Boltzmann transport, 5 runs (8 atoms): from 2 s (9 bands, 57 irreducible k-points) to 28 s (9 bands, 1,664 irreducible k-points) on 4 vCPUs (Intel Xeon), summing to 43 s.", "Together these used 71 vCPU-minutes."]}}